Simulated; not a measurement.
{"material": "Ag on Ga₂AsSb(110)", "family": "semiconductors under one contact", "design": {"semiconductor": "Ga2AsSb", "face": "(110)", "contact": "Ag"}, "name": "Ag on Ga₂AsSb(110)", "semiconductor": "Ga2AsSb", "semiconductor_face": "(110)", "contact": "Ag", "contact_structure": "fcc", "contact_space_group": "Fm-3m", "spin": "none, so any magnetic order is left out", "terminating_element": null, "segregated_element": null, "method": "Periodic cells of alternating semiconductor and contact, each with two interfaces and its own orientation of the contact, which takes the strain. The learned potential PET-MAD chose each cell's endings and arrangement. Our DFT code then relaxed all but the semiconductor's middle in r²SCAN (PAW, 480 eV). A barrier joins r²SCAN's Fermi level to the bulk's HSE06 band edges through the electrostatic potential in that middle, with spin–orbit coupling in the valence edge. It and the interface energy are means of the cell's two interfaces. The interface energy is against the bulk semiconductor and the strained contact, whose strain energy is the learned potential's, at the chemical potentials given, which are in the middle of any range that is left free, and against the pure element for any added atoms. That with no reservoir has each cell at the potentials that favour it least, of those that the two crystals allow with the difference between the two mixed elements held as given. A relaxation has settled once its forces are under 0.12 eV/Å and the next step promises under 0.03 eV, or once they are under 0.35 eV/Å and two steps have gained under 0.03 eV.", "check_against_measurements": {"summary": "The calculated electron barriers were compared with 84 published values, for cleanly laid metals and a few silicides on 16 semiconductors, and their difference between two semiconductors under one contact was 0.42 eV off (root mean square), or 0.38 eV without two partly finished cases. Diamond, SiC, GaN and ZnO were then set aside, as their barriers had been 0.6 to 1.2 eV off in separate checks of changing the contact, and on the other eleven it was 0.30 eV off, against 0.58 eV for predicting none, with barriers that were 0.16 eV too low on average, and nearly 0.4 eV on ZnS, ZnTe and CdTe. The difference between two contacts on one III–V crystal was worse than predicting none, and so was that between two nitrides or other such compounds on Si or Ge. On Ge, counting a later comparison, six of the seven contacts that were calculated under 0.35 eV measure 0.49 to 0.60. The ordered alloys, InAs, GaSb, AlSb, AlP, BP, BAs, BeTe, CdSe, the polar faces of CdS, compound contacts on any of these but Si and Ge, hole barriers, interface energies and the effect of changing the face are unchecked.", "properties": {"electron barrier": {"bar": "missed, with an error in a change of 0.42 eV, against a bar of 0.40 and 1.50 for predicting no change, once two partly finished cases are counted", "least_change_taken_as_resolved": "0.45 eV"}}, "failed": {"a barrier's change between two contacts on one III–V crystal": "an error in a change of 0.22 eV, against a bar of 0.40 and 0.17 for predicting no change", "a barrier's change between two nitrides or other such compounds on Si or Ge": "an error in a change of 0.36 eV, against a bar of 0.40 and 0.26 for predicting no change"}}, "notes": ["arsenic's chemical potential is against its layers as r²SCAN relaxed them, which lie much further apart than in grey arsenic", "every interface is clean and at 0 K; the search lets the outer 3 to 4 Å of each crystal mix, which for a reactive metal can take up most or all of the contact, as that may be only 11 Å thick", "the search is short and can miss the lowest arrangement, and the barriers have no image lowering or band bending", "the k-mesh is shifted to leave out the zone's centre, so states at a band's very edge aren't sampled; a negative barrier means that the Fermi level lies in the band, and its size is rough", "VASP supplied the band edges' small steps from the k-mesh to the true extrema, and the spin–orbit shift", "the two mixed elements' chemical potentials differ as the energies of formation of GaAs and GaSb do, or as nearly as the contact allows", "Ga₂AsSb is an ordered crystal, which stands for the alloy with equal parts", "a parent compound's calculated gap is 0.2 to 0.4 eV too narrow, so this crystal's is probably narrower than the real alloy's"], "caution": "Some of these results are doubtful; see the notes after them.", "electron_barrier_eV": 0.22, "hole_barrier_eV": 0.19, "hse06_band_gap_eV": 0.41, "interface_energy_J_per_m2": 0.67, "interface_energy_with_no_reservoir_J_per_m2": 0.69, "values_are": "means over the cells", "cells_without_a_result": 0, "barrier_standard_error_eV": 0.07, "barrier_standard_error_is": "from the 0.14 eV by which such a contact's cells usually scatter", "chemical_potentials_against_the_elements_eV": {"Ga": -0.2, "As": -0.63, "Sb": -0.2, "Ag": 0.0}, "cells": [{"contact_face": "(110)", "contact_strains_percent": [1.7, 1.7], "area_angstrom2": 49.3, "formula": "Ag36As10Ga24Sb12", "electron_barrier_eV": 0.26, "hole_barrier_eV": 0.15, "interface_energy_J_per_m2": 0.65, "k_mesh": [4, 4, 1], "largest_force_eV_per_angstrom": 0.031, "relaxation_settled": true, "thickest_mixed_layer_angstrom": 0.1, "contact_atoms": 36, "contact_atoms_over_3.6_angstrom_from_the_semiconductors": 22, "structure_from_the_learned_potential": {"lattice_angstrom": [[4.176, 5.905, 0.0], [-4.176, 5.905, 0.0], [-1.183, -0.617, 37.012]], "species": ["Ag", "Ag", "Ag", "Ag", "Ag", "Ag", "Ag", "Ag", "Ag", "Ag", "Sb", "Sb", "Ga", "Ga", "As", "As", "Ga", "Ga", "Ga", "Ga", "Sb", "Sb", "As", "Ga", "As", "Ga", "Ga", "Sb", "Ga", "Sb", "As", "Ga", "As", "Ga", "Ga", "Sb", "Ga", "Sb", "As", "Ga", "As", "Ga", "Ga", "Sb", "Ga", "Sb", "As", "As", "Ga", "Ga", "Ga", "Ga", "Sb", "Sb", "Ag", "Ag", "Ga", "Ga", "Ag", "Ag", "Ag", "Ag", "Ag", "Ag", "Ag", "Ag", "Ag", "Ag", "Ag", "Ag", "Ag", "Ag", "Ag", "Ag", "Ag", "Ag", "Ag", "Ag", "Ag", "Ag", "Ag", "Ag"], "cartesian_positions_angstrom": [[-0.904, 3.875, -15.632], [-0.904, 9.78, -15.632], [3.259, 6.803, -15.537], [-0.916, 6.803, -15.537], [1.204, 2.37, -14.188], [1.204, 8.276, -14.188], [-3.06, 5.351, -14.046], [1.116, 5.351, -14.046], [-0.891, 3.8, -12.832], [-0.892, 9.705, -12.831], [2.085, 7.445, -11.626], [-2.091, 7.445, -11.626], [-0.009, 11.719, -11.472], [-0.009, 5.814, -11.472], [-0.008, 4.463, -9.367], [-0.008, 10.368, -9.367], [-2.109, 8.992, -9.437], [2.066, 8.992, -9.437], [0.004, 5.818, -7.285], [0.004, 11.723, -7.285], [-2.085, 7.399, -7.334], [2.091, 7.399, -7.334], [0.0, 10.334, -5.22], [2.088, 3.055, -5.22], [0.0, 4.429, -5.22], [-2.088, 3.055, -5.22], [0.0, 11.708, -3.132], [-2.088, 7.381, -3.132], [0.0, 5.803, -3.132], [2.088, 7.381, -3.132], [0.0, 10.334, -1.044], [2.088, 3.055, -1.044], [0.0, 4.429, -1.044], [-2.088, 3.055, -1.044], [0.0, 11.708, 1.044], [-2.088, 7.381, 1.044], [0.0, 5.803, 1.044], [2.088, 7.381, 1.044], [0.0, 10.334, 3.132], [2.088, 3.055, 3.132], [0.0, 4.429, 3.132], [-2.088, 3.055, 3.132], [0.0, 11.708, 5.22], [-2.088, 7.381, 5.22], [0.0, 5.803, 5.22], [2.088, 7.381, 5.22], [-0.001, 10.314, 7.254], [-0.001, 4.409, 7.254], [-2.089, 8.946, 7.347], [2.087, 8.946, 7.347], [-0.004, 11.652, 9.314], [-0.004, 5.746, 9.315], [-2.092, 7.441, 9.534], [2.084, 7.442, 9.534], [-0.005, 7.858, 11.459], [-0.003, 1.946, 11.462], [-0.004, 4.683, 11.547], [-0.004, 10.593, 11.548], [-2.093, 3.34, 12.76], [2.083, 3.341, 12.76], [2.08, 6.245, 12.775], [-2.091, 6.244, 12.776], [-0.005, 10.67, 14.229], [-0.005, 4.763, 14.229], [-0.006, 7.707, 14.275], [-0.005, 1.801, 14.276], [-2.093, 3.266, 15.683], [2.082, 6.216, 15.693], [2.083, 3.266, 15.683], [-2.093, 6.216, 15.693], [-0.006, 1.777, 17.134], [-0.006, 4.734, 17.119], [-0.006, 7.682, 17.134], [-0.006, 10.64, 17.119], [-2.094, 3.256, 18.543], [-2.093, 6.199, 18.572], [2.082, 3.256, 18.543], [2.082, 6.199, 18.572], [0.004, 10.642, 20.034], [-0.013, 1.762, 20.003], [0.004, 4.737, 20.034], [-0.013, 7.668, 20.003]]}, "structure_relaxed_in_r2scan": {"lattice_angstrom": [[4.176, 5.905, 0.0], [-4.176, 5.905, 0.0], [-1.123, -0.628, 36.896]], "species": ["Ag", "Ag", "Ag", "Ag", "Ag", "Ag", "Ag", "Ag", "Ag", "Ag", "Sb", "Sb", "Ga", "Ga", "As", "As", "Ga", "Ga", "Ga", "Ga", "Sb", "Sb", "As", "Ga", "As", "Ga", "Ga", "Sb", "Ga", "Sb", "As", "Ga", "As", "Ga", "Ga", "Sb", "Ga", "Sb", "As", "Ga", "As", "Ga", "Ga", "Sb", "Ga", "Sb", "As", "As", "Ga", "Ga", "Ga", "Ga", "Sb", "Sb", "Ag", "Ag", "Ga", "Ga", "Ag", "Ag", "Ag", "Ag", "Ag", "Ag", "Ag", "Ag", "Ag", "Ag", "Ag", "Ag", "Ag", "Ag", "Ag", "Ag", "Ag", "Ag", "Ag", "Ag", "Ag", "Ag", "Ag", "Ag"], "cartesian_positions_angstrom": [[-0.944, 3.874, -15.598], [-0.944, 9.779, -15.597], [3.228, 6.8, -15.473], [-0.948, 6.8, -15.473], [1.18, 2.365, -14.157], [1.18, 8.27, -14.157], [-3.092, 5.329, -14.062], [1.084, 5.329, -14.062], [-0.92, 3.793, -12.818], [-0.92, 9.698, -12.818], [2.129, 7.433, -11.615], [-2.047, 7.433, -11.615], [0.032, 11.692, -11.505], [0.032, 5.786, -11.505], [0.006, 4.459, -9.345], [0.006, 10.364, -9.345], [-2.097, 8.997, -9.433], [2.079, 8.997, -9.433], [0.013, 5.819, -7.281], [0.013, 11.724, -7.281], [-2.077, 7.399, -7.336], [2.099, 7.399, -7.336], [0.0, 10.334, -5.22], [2.088, 3.055, -5.22], [0.0, 4.429, -5.22], [-2.088, 3.055, -5.22], [0.0, 11.708, -3.132], [-2.088, 7.381, -3.132], [0.0, 5.803, -3.132], [2.088, 7.381, -3.132], [0.0, 10.334, -1.044], [2.088, 3.055, -1.044], [0.0, 4.429, -1.044], [-2.088, 3.055, -1.044], [0.0, 11.708, 1.044], [-2.088, 7.381, 1.044], [0.0, 5.803, 1.044], [2.088, 7.381, 1.044], [0.0, 10.334, 3.132], [2.088, 3.055, 3.132], [0.0, 4.429, 3.132], [-2.088, 3.055, 3.132], [0.0, 11.708, 5.22], [-2.088, 7.381, 5.22], [0.0, 5.803, 5.22], [2.088, 7.381, 5.22], [-0.006, 10.309, 7.246], [-0.006, 4.404, 7.246], [-2.095, 8.943, 7.35], [2.081, 8.943, 7.35], [-0.011, 11.635, 9.338], [-0.011, 5.73, 9.339], [-2.099, 7.428, 9.532], [2.077, 7.428, 9.532], [-0.008, 7.847, 11.487], [-0.007, 1.941, 11.488], [-0.002, 4.678, 11.596], [-0.002, 10.585, 11.596], [-2.094, 3.335, 12.753], [2.082, 3.335, 12.753], [2.082, 6.227, 12.767], [-2.093, 6.227, 12.767], [-0.005, 10.683, 14.26], [-0.005, 4.778, 14.26], [-0.006, 7.721, 14.28], [-0.006, 1.816, 14.28], [-2.097, 3.274, 15.654], [2.087, 6.238, 15.671], [2.079, 3.275, 15.654], [-2.089, 6.238, 15.671], [-0.003, 1.78, 17.125], [-0.004, 4.738, 17.116], [-0.003, 7.685, 17.125], [-0.004, 10.644, 17.116], [-2.096, 3.26, 18.507], [-2.077, 6.21, 18.542], [2.08, 3.26, 18.507], [2.099, 6.21, 18.542], [0.036, 10.634, 19.964], [-0.007, 1.764, 19.938], [0.036, 4.728, 19.964], [-0.007, 7.669, 19.938]]}}, {"contact_face": "(110)", "contact_strains_percent": [1.7, 1.7], "area_angstrom2": 74.0, "formula": "Ag48As18Ga39Sb21", "electron_barrier_eV": 0.25, "hole_barrier_eV": 0.16, "interface_energy_J_per_m2": 0.69, "k_mesh": [4, 4, 1], "largest_force_eV_per_angstrom": 0.033, "relaxation_settled": true, "thickest_mixed_layer_angstrom": 0.0, "contact_atoms": 48, "contact_atoms_over_3.6_angstrom_from_the_semiconductors": 28, "structure_from_the_learned_potential": {"lattice_angstrom": [[4.176, 5.905, 0.0], [-8.351, 5.905, 0.0], [2.725, 0.952, 38.794]], "species": ["Ag", "Ag", "Ag", "Ag", "Ag", "Ag", "Ag", "Ag", "Ag", "Ag", "Ag", "Ag", "Ag", "Ag", "Ag", "Sb", "Ga", "Sb", "Ga", "Sb", "Ga", "As", "As", "Ga", "Ga", "As", "Ga", "Ga", "Ga", "Ga", "Sb", "Sb", "Sb", "As", "Ga", "As", "Ga", "As", "Ga", "Ga", "Sb", "Ga", "Sb", "Ga", "Sb", "As", "Ga", "As", "Ga", "As", "Ga", "Ga", "Sb", "Ga", "Sb", "Ga", "Sb", "As", "Ga", "As", "Ga", "As", "Ga", "Ga", "Sb", "Ga", "Sb", "Ga", "Sb", "As", "As", "As", "Ga", "Ga", "Ga", "Ga", "Ga", "Ga", "Sb", "Sb", "Sb", "As", "Ga", "As", "As", "Ga", "Ga", "Ga", "Sb", "Ga", "Ga", "Sb", "Sb", "Ag", "Ag", "Ag", "Ag", "Ag", "Ag", "Ag", "Ag", "Ag", "Ag", "Ag", "Ag", "Ag", "Ag", "Ag", "Ag", "Ag", "Ag", "Ag", "Ag", "Ag", "Ag", "Ag", "Ag", "Ag", "Ag", "Ag", "Ag", "Ag", "Ag", "Ag", "Ag", "Ag"], "cartesian_positions_angstrom": [[-6.421, 5.062, -15.555], [0.503, 3.178, -15.528], [-5.027, 10.015, -15.556], [-0.828, 7.133, -15.475], [-3.653, 6.049, -15.448], [-2.255, 2.238, -15.344], [-5.803, 7.544, -14.192], [-2.929, 8.476, -14.152], [1.194, 5.627, -14.07], [-0.206, 0.618, -14.048], [-1.587, 4.78, -13.89], [-4.23, 3.693, -13.79], [-2.344, 10.786, -12.736], [-5.069, 9.894, -12.733], [0.432, 3.281, -12.691], [2.078, 7.691, -11.859], [-4.04, 5.507, -11.697], [-2.113, 7.425, -11.734], [0.03, 5.823, -11.615], [-6.1, 7.405, -11.379], [-4.26, 11.954, -11.179], [0.007, 4.518, -9.422], [-4.174, 4.419, -9.409], [-2.076, 8.927, -9.497], [-2.078, 3.093, -9.483], [-4.163, 10.367, -9.288], [-6.268, 9.069, -9.294], [-4.166, 5.783, -7.322], [0.001, 5.833, -7.296], [-4.18, 11.739, -7.238], [2.096, 7.414, -7.362], [-2.1, 7.394, -7.348], [-6.254, 7.377, -7.294], [-4.176, 4.429, -5.22], [-2.088, 8.96, -5.22], [-4.176, 10.334, -5.22], [2.088, 3.055, -5.22], [0.0, 4.429, -5.22], [-2.088, 3.055, -5.22], [-4.176, 5.803, -3.132], [-2.088, 7.381, -3.132], [-4.176, 11.708, -3.132], [-6.264, 7.381, -3.132], [0.0, 5.803, -3.132], [2.088, 7.381, -3.132], [-4.176, 4.429, -1.044], [-2.088, 8.96, -1.044], [-4.176, 10.334, -1.044], [2.088, 3.055, -1.044], [0.0, 4.429, -1.044], [-2.088, 3.055, -1.044], [-4.176, 5.803, 1.044], [-2.088, 7.381, 1.044], [-4.176, 11.708, 1.044], [-6.264, 7.381, 1.044], [0.0, 5.803, 1.044], [2.088, 7.381, 1.044], [-4.176, 4.429, 3.132], [-2.088, 8.96, 3.132], [-4.176, 10.334, 3.132], [2.088, 3.055, 3.132], [0.0, 4.429, 3.132], [-2.088, 3.055, 3.132], [-4.176, 5.803, 5.22], [-2.088, 7.381, 5.22], [-4.176, 11.708, 5.22], [-6.264, 7.381, 5.22], [0.0, 5.803, 5.22], [2.088, 7.381, 5.22], [-4.174, 10.316, 7.264], [-4.178, 4.419, 7.307], [-0.003, 4.436, 7.313], [-6.269, 8.967, 7.292], [-2.084, 8.94, 7.329], [-2.089, 3.046, 7.332], [-4.18, 11.717, 9.294], [-0.002, 5.827, 9.394], [-4.178, 5.775, 9.406], [-6.263, 7.37, 9.36], [-2.107, 7.377, 9.448], [2.098, 7.394, 9.456], [-4.17, 10.355, 11.356], [-6.275, 9.051, 11.368], [-4.182, 4.413, 11.498], [0.001, 4.503, 11.514], [-2.085, 3.083, 11.57], [-2.084, 8.919, 11.584], [4.086, 6.036, 13.246], [-6.106, 7.396, 13.46], [0.022, 5.8, 13.705], [-4.049, 5.49, 13.786], [-2.12, 7.406, 13.814], [-2.105, 1.764, 13.938], [0.417, 3.247, 14.796], [-5.087, 9.892, 14.81], [-6.538, 4.875, 14.808], [-4.264, 3.663, 15.867], [-1.618, 4.731, 15.976], [-0.227, 0.611, 16.135], [1.173, 5.594, 16.153], [-2.953, 8.463, 16.214], [-5.825, 7.549, 16.284], [-2.292, 2.196, 17.426], [-3.686, 6.026, 17.514], [-0.869, 7.077, 17.53], [-6.456, 5.068, 17.619], [0.471, 3.157, 17.647], [-5.054, 10.015, 17.638], [-2.988, 8.492, 19.012], [1.212, 5.638, 19.005], [-5.761, 7.553, 19.061], [-4.374, 3.571, 18.9], [-1.603, 4.612, 18.949], [-0.201, 0.716, 18.999], [-3.692, 6.013, 20.403], [0.502, 3.191, 20.504], [-6.471, 5.081, 20.43], [-0.906, 7.013, 20.433], [-2.284, 2.171, 20.39], [-5.072, 10.056, 20.453], [-4.397, 3.552, 21.818], [-0.194, 0.724, 21.88], [-2.995, 8.49, 21.834], [-1.596, 4.574, 21.938], [1.178, 5.634, 21.939], [-5.784, 7.576, 21.902]]}, "structure_relaxed_in_r2scan": {"lattice_angstrom": [[4.176, 5.905, 0.0], [-8.351, 5.905, 0.0], [2.687, 0.936, 38.725]], "species": ["Ag", "Ag", "Ag", "Ag", "Ag", "Ag", "Ag", "Ag", "Ag", "Ag", "Ag", "Ag", "Ag", "Ag", "Ag", "Sb", "Ga", "Sb", "Ga", "Sb", "Ga", "As", "As", "Ga", "Ga", "As", "Ga", "Ga", "Ga", "Ga", "Sb", "Sb", "Sb", "As", "Ga", "As", "Ga", "As", "Ga", "Ga", "Sb", "Ga", "Sb", "Ga", "Sb", "As", "Ga", "As", "Ga", "As", "Ga", "Ga", "Sb", "Ga", "Sb", "Ga", "Sb", "As", "Ga", "As", "Ga", "As", "Ga", "Ga", "Sb", "Ga", "Sb", "Ga", "Sb", "As", "As", "As", "Ga", "Ga", "Ga", "Ga", "Ga", "Ga", "Sb", "Sb", "Sb", "As", "Ga", "As", "As", "Ga", "Ga", "Ga", "Sb", "Ga", "Ga", "Sb", "Sb", "Ag", "Ag", "Ag", "Ag", "Ag", "Ag", "Ag", "Ag", "Ag", "Ag", "Ag", "Ag", "Ag", "Ag", "Ag", "Ag", "Ag", "Ag", "Ag", "Ag", "Ag", "Ag", "Ag", "Ag", "Ag", "Ag", "Ag", "Ag", "Ag", "Ag", "Ag", "Ag", "Ag"], "cartesian_positions_angstrom": [[-6.395, 5.073, -15.533], [0.515, 3.168, -15.506], [-5.002, 10.017, -15.535], [-0.803, 7.156, -15.435], [-3.625, 6.08, -15.43], [-2.229, 2.23, -15.292], [-5.794, 7.552, -14.164], [-2.924, 8.504, -14.163], [1.229, 5.597, -14.075], [-0.182, 0.601, -14.061], [-1.545, 4.766, -13.942], [-4.229, 3.738, -13.839], [-2.329, 10.784, -12.712], [-5.05, 9.888, -12.719], [0.425, 3.269, -12.68], [2.054, 7.688, -11.894], [-4.065, 5.492, -11.691], [-2.126, 7.374, -11.772], [0.023, 5.772, -11.626], [-6.099, 7.426, -11.348], [-4.258, 11.979, -11.21], [-0.018, 4.516, -9.392], [-4.198, 4.402, -9.4], [-2.1, 8.904, -9.527], [-2.092, 3.083, -9.488], [-4.173, 10.376, -9.295], [-6.288, 9.083, -9.274], [-4.169, 5.777, -7.321], [-0.013, 5.831, -7.286], [-4.18, 11.742, -7.24], [2.086, 7.408, -7.364], [-2.109, 7.4, -7.354], [-6.25, 7.379, -7.294], [-4.176, 4.429, -5.22], [-2.088, 8.96, -5.22], [-4.176, 10.334, -5.22], [2.088, 3.055, -5.22], [0.0, 4.429, -5.22], [-2.088, 3.055, -5.22], [-4.176, 5.803, -3.132], [-2.088, 7.381, -3.132], [-4.176, 11.708, -3.132], [-6.264, 7.381, -3.132], [0.0, 5.803, -3.132], [2.088, 7.381, -3.132], [-4.176, 4.429, -1.044], [-2.088, 8.96, -1.044], [-4.176, 10.334, -1.044], [2.088, 3.055, -1.044], [0.0, 4.429, -1.044], [-2.088, 3.055, -1.044], [-4.176, 5.803, 1.044], [-2.088, 7.381, 1.044], [-4.176, 11.708, 1.044], [-6.264, 7.381, 1.044], [0.0, 5.803, 1.044], [2.088, 7.381, 1.044], [-4.176, 4.429, 3.132], [-2.088, 8.96, 3.132], [-4.176, 10.334, 3.132], [2.088, 3.055, 3.132], [0.0, 4.429, 3.132], [-2.088, 3.055, 3.132], [-4.176, 5.803, 5.22], [-2.088, 7.381, 5.22], [-4.176, 11.708, 5.22], [-6.264, 7.381, 5.22], [0.0, 5.803, 5.22], [2.088, 7.381, 5.22], [-4.172, 10.324, 7.266], [-4.179, 4.423, 7.306], [-0.003, 4.442, 7.306], [-6.27, 8.97, 7.292], [-2.089, 8.938, 7.338], [-2.09, 3.045, 7.338], [-4.172, 11.726, 9.3], [-0.006, 5.828, 9.383], [-4.176, 5.769, 9.406], [-6.251, 7.382, 9.367], [-2.11, 7.385, 9.464], [2.097, 7.396, 9.465], [-4.164, 10.377, 11.372], [-6.278, 9.073, 11.36], [-4.193, 4.399, 11.487], [-0.008, 4.511, 11.485], [-2.083, 3.08, 11.584], [-2.095, 8.905, 11.627], [4.097, 6.071, 13.296], [-6.09, 7.432, 13.444], [0.036, 5.744, 13.737], [-4.062, 5.48, 13.788], [-2.112, 7.358, 13.859], [-2.12, 1.783, 13.977], [0.416, 3.238, 14.81], [-5.067, 9.898, 14.816], [-6.511, 4.883, 14.798], [-4.262, 3.688, 15.913], [-1.584, 4.692, 16.054], [-0.214, 0.591, 16.171], [1.195, 5.561, 16.194], [-2.947, 8.489, 16.233], [-5.825, 7.556, 16.274], [-2.279, 2.179, 17.412], [-3.674, 6.041, 17.5], [-0.864, 7.084, 17.506], [-6.439, 5.066, 17.612], [0.471, 3.138, 17.658], [-5.047, 10.009, 17.64], [-2.988, 8.495, 19.016], [1.223, 5.626, 19.015], [-5.747, 7.542, 19.044], [-4.358, 3.564, 18.893], [-1.611, 4.606, 18.964], [-0.202, 0.722, 19.005], [-3.688, 6.02, 20.39], [0.504, 3.183, 20.486], [-6.47, 5.079, 20.395], [-0.908, 7.018, 20.389], [-2.287, 2.164, 20.389], [-5.067, 10.051, 20.438], [-4.406, 3.557, 21.756], [-0.192, 0.708, 21.841], [-2.993, 8.483, 21.805], [-1.588, 4.572, 21.893], [1.165, 5.638, 21.893], [-5.796, 7.572, 21.852]]}}, {"contact_face": "(100)", "contact_strains_percent": [1.7, -4.1], "area_angstrom2": 98.6, "formula": "Ag83As24Ga52Sb29", "electron_barrier_eV": 0.24, "hole_barrier_eV": 0.17, "interface_energy_J_per_m2": 0.7, "k_mesh": [4, 2, 1], "largest_force_eV_per_angstrom": 0.028, "relaxation_settled": true, "thickest_mixed_layer_angstrom": 0.1, "contact_atoms": 83, "contact_atoms_over_3.6_angstrom_from_the_semiconductors": 56, "structure_from_the_learned_potential": {"lattice_angstrom": [[8.351, 0.0, 0.0], [0.0, 11.811, 0.0], [-3.951, -2.087, 42.461]], "species": ["Ag", "Ag", "Ag", "Ag", "Ag", "Ag", "Ag", "Ag", "Ag", "Ag", "Ag", "Ag", "Ag", "Ag", "Ag", "Ag", "Ag", "Ag", "Ag", "Ag", "Ag", "Ag", "Sb", "Ag", "Ga", "Ga", "Sb", "Sb", "Sb", "Ga", "Sb", "Ga", "As", "As", "As", "As", "Ga", "Ga", "Ga", "Ga", "Ga", "Ga", "Ga", "Ga", "Sb", "Sb", "Sb", "Sb", "As", "Ga", "As", "Ga", "As", "Ga", "As", "Ga", "Ga", "Sb", "Ga", "Sb", "Ga", "Sb", "Ga", "Sb", "As", "Ga", "As", "Ga", "As", "Ga", "As", "Ga", "Ga", "Sb", "Ga", "Sb", "Ga", "Sb", "Ga", "Sb", "As", "Ga", "As", "Ga", "As", "Ga", "As", "Ga", "Ga", "Sb", "Ga", "Sb", "Ga", "Sb", "Ga", "Sb", "As", "As", "As", "As", "Ga", "Ga", "Ga", "Ga", "Ga", "Ga", "Ga", "Ga", "Sb", "Sb", "Sb", "Sb", "As", "As", "As", "As", "Ga", "Ga", "Ga", "Ga", "Ga", "Ga", "Ga", "Ga", "Sb", "Sb", "Sb", "Sb", "Ag", "Ag", "Ag", "Ag", "Ag", "Ag", "Ag", "Ag", "Ag", "Ag", "Ag", "Ag", "Ag", "Ag", "Ag", "Ag", "Ag", "Ag", "Ag", "Ag", "Ag", "Ag", "Ag", "Ag", "Ag", "Ag", "Ag", "Ag", "Ag", "Ag", "Ag", "Ag", "Ag", "Ag", "Ag", "Ag", "Ag", "Ag", "Ag", "Ag", "Ag", "Ag", "Ag", "Ag", "Ag", "Ag", "Ag", "Ag", "Ag", "Ag", "Ag", "Ag", "Ag", "Ag", "Ag", "Ag", "Ag", "Ag", "Ag", "Ag"], "cartesian_positions_angstrom": [[0.783, 0.708, -16.036], [7.062, 10.494, -16.042], [2.901, 2.731, -16.019], [2.831, 10.509, -16.015], [4.937, 8.524, -16.017], [2.875, 6.538, -16.006], [4.994, 4.602, -15.994], [0.757, 8.549, -15.997], [7.052, 6.566, -15.989], [4.974, 0.696, -15.988], [0.793, 4.613, -15.98], [7.079, 2.686, -15.973], [2.861, 0.754, -14.046], [7.118, 0.609, -14.001], [0.761, 6.563, -13.941], [4.976, 6.498, -13.941], [2.826, 8.536, -13.925], [7.004, 8.622, -13.884], [0.83, 2.715, -13.855], [5.024, 2.744, -13.843], [0.782, 10.505, -13.802], [2.927, 4.612, -13.721], [4.804, 10.533, -13.734], [7.142, 4.602, -13.693], [8.336, 11.692, -11.544], [4.153, 5.707, -11.468], [2.103, 7.371, -11.534], [6.288, 1.698, -11.545], [6.314, 7.335, -11.535], [0.001, 5.675, -11.449], [2.021, 1.594, -11.522], [4.223, 11.889, -11.332], [8.278, 10.366, -9.426], [4.127, 10.347, -9.394], [4.24, 4.435, -9.351], [0.08, 4.432, -9.325], [2.01, 9.005, -9.448], [6.21, 8.974, -9.445], [2.162, 3.082, -9.357], [6.343, 3.106, -9.343], [8.339, 11.699, -7.312], [4.169, 11.695, -7.3], [4.183, 5.832, -7.289], [0.017, 5.841, -7.279], [2.095, 7.418, -7.339], [6.267, 7.403, -7.332], [2.088, 1.456, -7.306], [6.259, 1.464, -7.307], [0.0, 10.334, -5.22], [6.264, 8.96, -5.22], [0.0, 4.429, -5.22], [6.264, 3.055, -5.22], [4.176, 10.334, -5.22], [2.088, 8.96, -5.22], [4.176, 4.429, -5.22], [2.088, 3.055, -5.22], [0.0, 11.708, -3.132], [6.264, 7.381, -3.132], [0.0, 5.803, -3.132], [6.264, 1.476, -3.132], [4.176, 11.708, -3.132], [2.088, 7.381, -3.132], [4.176, 5.803, -3.132], [2.088, 1.476, -3.132], [0.0, 10.334, -1.044], [6.264, 8.96, -1.044], [0.0, 4.429, -1.044], [6.264, 3.055, -1.044], [4.176, 10.334, -1.044], [2.088, 8.96, -1.044], [4.176, 4.429, -1.044], [2.088, 3.055, -1.044], [0.0, 11.708, 1.044], [6.264, 7.381, 1.044], [0.0, 5.803, 1.044], [6.264, 1.476, 1.044], [4.176, 11.708, 1.044], [2.088, 7.381, 1.044], [4.176, 5.803, 1.044], [2.088, 1.476, 1.044], [0.0, 10.334, 3.132], [6.264, 8.96, 3.132], [0.0, 4.429, 3.132], [6.264, 3.055, 3.132], [4.176, 10.334, 3.132], [2.088, 8.96, 3.132], [4.176, 4.429, 3.132], [2.088, 3.055, 3.132], [0.0, 11.708, 5.22], [6.264, 7.381, 5.22], [0.0, 5.803, 5.22], [6.264, 1.476, 5.22], [4.176, 11.708, 5.22], [2.088, 7.381, 5.22], [4.176, 5.803, 5.22], [2.088, 1.476, 5.22], [8.343, 10.328, 7.299], [0.001, 4.422, 7.3], [4.167, 10.328, 7.299], [4.177, 4.422, 7.3], [6.255, 8.953, 7.313], [6.265, 3.048, 7.312], [2.079, 8.953, 7.312], [2.089, 3.048, 7.312], [0.004, 11.708, 9.377], [4.18, 11.708, 9.377], [8.331, 5.796, 9.381], [4.155, 5.796, 9.381], [6.25, 7.372, 9.406], [2.074, 7.372, 9.406], [6.261, 1.473, 9.41], [2.085, 1.473, 9.41], [4.239, 10.332, 11.458], [0.064, 10.332, 11.458], [8.268, 4.43, 11.47], [4.092, 4.43, 11.47], [2.157, 8.984, 11.475], [6.333, 8.984, 11.475], [6.174, 3.08, 11.487], [1.998, 3.08, 11.487], [4.133, 11.638, 13.56], [8.309, 11.637, 13.56], [0.019, 5.748, 13.568], [4.194, 5.749, 13.568], [6.265, 1.506, 13.605], [2.062, 7.43, 13.604], [2.089, 1.506, 13.605], [6.238, 7.43, 13.604], [3.148, 10.398, 15.783], [7.323, 10.398, 15.783], [5.142, 4.494, 15.792], [0.968, 4.494, 15.792], [1.053, 8.496, 15.952], [5.228, 8.496, 15.952], [7.236, 2.593, 15.956], [3.06, 2.592, 15.957], [5.154, 0.517, 16.012], [0.978, 0.516, 16.012], [7.311, 6.417, 16.015], [3.136, 6.418, 16.015], [3.129, 8.46, 18.025], [7.305, 8.46, 18.025], [5.161, 2.553, 18.027], [0.985, 2.553, 18.027], [5.204, 10.391, 18.042], [7.268, 0.55, 18.041], [3.092, 0.55, 18.041], [1.027, 10.391, 18.043], [3.085, 4.487, 18.046], [5.198, 6.46, 18.042], [1.023, 6.461, 18.044], [7.262, 4.487, 18.047], [3.091, 2.53, 20.142], [7.267, 2.53, 20.143], [5.183, 4.502, 20.15], [3.103, 6.472, 20.137], [1.008, 4.499, 20.15], [7.278, 6.472, 20.136], [5.2, 8.438, 20.147], [3.108, 10.404, 20.153], [1.024, 8.438, 20.148], [7.282, 10.403, 20.153], [5.188, 0.56, 20.135], [1.013, 0.562, 20.135], [3.1, 4.501, 22.246], [7.277, 4.505, 22.242], [5.188, 6.468, 22.251], [3.106, 8.435, 22.248], [1.012, 6.466, 22.242], [7.277, 8.434, 22.25], [5.19, 10.406, 22.256], [3.103, 0.562, 22.245], [1.015, 10.408, 22.249], [7.28, 0.561, 22.242], [5.187, 2.531, 22.235], [1.015, 2.527, 22.244], [3.09, 6.458, 24.349], [7.269, 6.459, 24.356], [5.192, 8.434, 24.351], [3.096, 10.411, 24.36], [1.007, 8.435, 24.336], [7.282, 10.414, 24.361], [5.198, 0.581, 24.342], [3.108, 2.532, 24.345], [1.027, 0.561, 24.36], [7.285, 2.54, 24.322], [5.189, 4.491, 24.353], [1.017, 4.492, 24.353]]}, "structure_relaxed_in_r2scan": {"lattice_angstrom": [[8.351, 0.0, 0.0], [0.0, 11.811, 0.0], [-3.942, -2.091, 42.436]], "species": ["Ag", "Ag", "Ag", "Ag", "Ag", "Ag", "Ag", "Ag", "Ag", "Ag", "Ag", "Ag", "Ag", "Ag", "Ag", "Ag", "Ag", "Ag", "Ag", "Ag", "Ag", "Ag", "Sb", "Ag", "Ga", "Ga", "Sb", "Sb", "Sb", "Ga", "Sb", "Ga", "As", "As", "As", "As", "Ga", "Ga", "Ga", "Ga", "Ga", "Ga", "Ga", "Ga", "Sb", "Sb", "Sb", "Sb", "As", "Ga", "As", "Ga", "As", "Ga", "As", "Ga", "Ga", "Sb", "Ga", "Sb", "Ga", "Sb", "Ga", "Sb", "As", "Ga", "As", "Ga", "As", "Ga", "As", "Ga", "Ga", "Sb", "Ga", "Sb", "Ga", "Sb", "Ga", "Sb", "As", "Ga", "As", "Ga", "As", "Ga", "As", "Ga", "Ga", "Sb", "Ga", "Sb", "Ga", "Sb", "Ga", "Sb", "As", "As", "As", "As", "Ga", "Ga", "Ga", "Ga", "Ga", "Ga", "Ga", "Ga", "Sb", "Sb", "Sb", "Sb", "As", "As", "As", "As", "Ga", "Ga", "Ga", "Ga", "Ga", "Ga", "Ga", "Ga", "Sb", "Sb", "Sb", "Sb", "Ag", "Ag", "Ag", "Ag", "Ag", "Ag", "Ag", "Ag", "Ag", "Ag", "Ag", "Ag", "Ag", "Ag", "Ag", "Ag", "Ag", "Ag", "Ag", "Ag", "Ag", "Ag", "Ag", "Ag", "Ag", "Ag", "Ag", "Ag", "Ag", "Ag", "Ag", "Ag", "Ag", "Ag", "Ag", "Ag", "Ag", "Ag", "Ag", "Ag", "Ag", "Ag", "Ag", "Ag", "Ag", "Ag", "Ag", "Ag", "Ag", "Ag", "Ag", "Ag", "Ag", "Ag", "Ag", "Ag", "Ag", "Ag", "Ag", "Ag"], "cartesian_positions_angstrom": [[0.772, 0.731, -16.027], [7.058, 10.499, -16.024], [2.885, 2.738, -16.022], [2.817, 10.515, -16.012], [4.937, 8.508, -16.007], [2.867, 6.535, -15.994], [4.979, 4.599, -15.986], [0.75, 8.531, -15.993], [7.046, 6.56, -15.976], [4.975, 0.728, -15.973], [0.78, 4.617, -15.984], [7.069, 2.7, -15.966], [2.855, 0.778, -14.05], [7.127, 0.643, -14.016], [0.785, 6.548, -13.949], [4.983, 6.49, -13.96], [2.814, 8.539, -13.918], [7.006, 8.594, -13.887], [0.849, 2.736, -13.865], [5.055, 2.757, -13.832], [0.751, 10.486, -13.802], [2.96, 4.586, -13.719], [4.774, 10.545, -13.768], [7.168, 4.598, -13.685], [8.352, 11.683, -11.554], [4.151, 5.66, -11.504], [2.123, 7.362, -11.523], [6.281, 1.67, -11.538], [6.292, 7.338, -11.527], [-0.004, 5.705, -11.448], [2.011, 1.604, -11.522], [4.209, 11.879, -11.344], [8.276, 10.369, -9.419], [4.118, 10.348, -9.389], [4.249, 4.439, -9.345], [0.085, 4.439, -9.326], [2.002, 9.009, -9.449], [6.206, 8.981, -9.446], [2.172, 3.094, -9.355], [6.354, 3.109, -9.344], [8.34, 11.701, -7.306], [4.167, 11.701, -7.295], [4.186, 5.833, -7.288], [0.02, 5.842, -7.278], [2.097, 7.418, -7.343], [6.269, 7.405, -7.336], [2.086, 1.461, -7.312], [6.262, 1.466, -7.312], [0.0, 10.334, -5.22], [6.264, 8.96, -5.22], [0.0, 4.429, -5.22], [6.264, 3.055, -5.22], [4.176, 10.334, -5.22], [2.088, 8.96, -5.22], [4.176, 4.429, -5.22], [2.088, 3.055, -5.22], [0.0, 11.708, -3.132], [6.264, 7.381, -3.132], [0.0, 5.803, -3.132], [6.264, 1.476, -3.132], [4.176, 11.708, -3.132], [2.088, 7.381, -3.132], [4.176, 5.803, -3.132], [2.088, 1.476, -3.132], [0.0, 10.334, -1.044], [6.264, 8.96, -1.044], [0.0, 4.429, -1.044], [6.264, 3.055, -1.044], [4.176, 10.334, -1.044], [2.088, 8.96, -1.044], [4.176, 4.429, -1.044], [2.088, 3.055, -1.044], [0.0, 11.708, 1.044], [6.264, 7.381, 1.044], [0.0, 5.803, 1.044], [6.264, 1.476, 1.044], [4.176, 11.708, 1.044], [2.088, 7.381, 1.044], [4.176, 5.803, 1.044], [2.088, 1.476, 1.044], [0.0, 10.334, 3.132], [6.264, 8.96, 3.132], [0.0, 4.429, 3.132], [6.264, 3.055, 3.132], [4.176, 10.334, 3.132], [2.088, 8.96, 3.132], [4.176, 4.429, 3.132], [2.088, 3.055, 3.132], [0.0, 11.708, 5.22], [6.264, 7.381, 5.22], [0.0, 5.803, 5.22], [6.264, 1.476, 5.22], [4.176, 11.708, 5.22], [2.088, 7.381, 5.22], [4.176, 5.803, 5.22], [2.088, 1.476, 5.22], [8.342, 10.33, 7.297], [0.001, 4.426, 7.3], [4.167, 10.332, 7.301], [4.177, 4.425, 7.298], [6.253, 8.956, 7.317], [6.266, 3.053, 7.316], [2.078, 8.958, 7.316], [2.09, 3.053, 7.315], [0.006, 11.721, 9.367], [4.184, 11.723, 9.374], [8.332, 5.811, 9.378], [4.153, 5.805, 9.377], [6.247, 7.38, 9.414], [2.076, 7.383, 9.414], [6.264, 1.487, 9.419], [2.087, 1.484, 9.416], [4.243, 10.358, 11.455], [0.065, 10.352, 11.44], [8.271, 4.457, 11.47], [4.091, 4.452, 11.465], [2.162, 9.01, 11.473], [6.339, 9.006, 11.474], [6.174, 3.106, 11.489], [1.996, 3.1, 11.486], [4.137, 11.662, 13.57], [8.303, 11.63, 13.572], [0.029, 5.774, 13.585], [4.198, 5.75, 13.595], [6.273, 1.528, 13.602], [2.076, 7.459, 13.599], [2.079, 1.516, 13.6], [6.236, 7.447, 13.596], [3.168, 10.381, 15.761], [7.337, 10.375, 15.756], [5.118, 4.469, 15.772], [0.941, 4.473, 15.773], [1.071, 8.504, 15.954], [5.243, 8.499, 15.949], [7.22, 2.592, 15.964], [3.038, 2.596, 15.956], [5.157, 0.509, 16.024], [0.984, 0.5, 16.026], [7.305, 6.411, 16.024], [3.123, 6.404, 16.03], [3.12, 8.451, 18.022], [7.3, 8.455, 18.014], [5.161, 2.547, 18.018], [0.991, 2.542, 18.02], [5.191, 10.386, 18.038], [7.264, 0.548, 18.027], [3.088, 0.551, 18.025], [1.015, 10.39, 18.051], [3.086, 4.482, 18.044], [5.197, 6.46, 18.024], [1.02, 6.462, 18.032], [7.267, 4.486, 18.041], [3.098, 2.524, 20.133], [7.273, 2.526, 20.128], [5.189, 4.502, 20.139], [3.104, 6.468, 20.126], [1.017, 4.499, 20.143], [7.276, 6.47, 20.124], [5.192, 8.435, 20.137], [3.096, 10.406, 20.144], [1.017, 8.436, 20.148], [7.27, 10.404, 20.146], [5.184, 0.558, 20.121], [1.009, 0.563, 20.132], [3.101, 4.498, 22.243], [7.278, 4.502, 22.231], [5.185, 6.466, 22.246], [3.109, 8.436, 22.242], [1.01, 6.467, 22.244], [7.277, 8.434, 22.24], [5.185, 10.406, 22.251], [3.101, 0.563, 22.241], [1.011, 10.408, 22.249], [7.279, 0.564, 22.229], [5.19, 2.529, 22.217], [1.016, 2.53, 22.237], [3.09, 6.457, 24.338], [7.27, 6.456, 24.342], [5.195, 8.437, 24.348], [3.093, 10.411, 24.352], [1.01, 8.441, 24.341], [7.279, 10.416, 24.35], [5.194, 0.582, 24.318], [3.101, 2.531, 24.336], [1.021, 0.563, 24.346], [7.276, 2.539, 24.303], [5.19, 4.484, 24.338], [1.014, 4.489, 24.35]]}}, {"contact_face": "(100)", "contact_strains_percent": [1.7, -4.1], "area_angstrom2": 49.3, "formula": "Ag42As12Ga26Sb14", "electron_barrier_eV": 0.15, "hole_barrier_eV": 0.26, "interface_energy_J_per_m2": 0.65, "k_mesh": [4, 4, 1], "largest_force_eV_per_angstrom": 0.028, "relaxation_settled": true, "thickest_mixed_layer_angstrom": 0.0, "contact_atoms": 42, "contact_atoms_over_3.6_angstrom_from_the_semiconductors": 30, "structure_from_the_learned_potential": {"lattice_angstrom": [[0.0, 5.905, 0.0], [-8.351, 0.0, 0.0], [1.51, -0.077, 42.393]], "species": ["Ag", "Ag", "Ag", "Ag", "Ag", "Ag", "Ag", "Ag", "Ag", "Ag", "Ag", "Ag", "Sb", "Ga", "Sb", "Ga", "As", "As", "Ga", "Ga", "Ga", "Ga", "Sb", "Sb", "As", "Ga", "As", "Ga", "Ga", "Sb", "Ga", "Sb", "As", "Ga", "As", "Ga", "Ga", "Sb", "Ga", "Sb", "As", "Ga", "As", "Ga", "Ga", "Sb", "Ga", "Sb", "As", "As", "Ga", "Ga", "Ga", "Ga", "Sb", "Sb", "As", "Ga", "As", "Ga", "Ga", "Ga", "Sb", "Sb", "Ag", "Ag", "Ag", "Ag", "Ag", "Ag", "Ag", "Ag", "Ag", "Ag", "Ag", "Ag", "Ag", "Ag", "Ag", "Ag", "Ag", "Ag", "Ag", "Ag", "Ag", "Ag", "Ag", "Ag", "Ag", "Ag", "Ag", "Ag", "Ag", "Ag"], "cartesian_positions_angstrom": [[-2.058, 4.184, -15.989], [-2.056, 1.225, -15.966], [-4.84, 1.222, -15.956], [-7.623, 4.176, -15.954], [-7.624, 1.213, -15.952], [-4.844, 4.186, -15.951], [-3.463, 5.627, -13.896], [-0.656, 5.605, -13.898], [-6.23, 2.745, -13.94], [-3.452, 2.786, -13.833], [-0.656, 2.764, -13.826], [-6.235, 5.577, -13.713], [-2.082, 1.503, -11.675], [-4.256, 5.821, -11.418], [-6.26, 1.627, -11.486], [-8.265, 5.825, -11.412], [-4.155, 4.442, -9.376], [-0.009, 4.44, -9.375], [-2.083, 3.043, -9.469], [-6.257, 3.122, -9.333], [-0.014, 5.814, -7.292], [-4.157, 5.815, -7.292], [-2.085, 1.497, -7.338], [-6.261, 1.468, -7.306], [-4.176, 4.429, -5.22], [-6.264, 3.055, -5.22], [-8.351, 4.429, -5.22], [-2.088, 3.055, -5.22], [-4.176, 5.803, -3.132], [-6.264, 1.476, -3.132], [-8.351, 5.803, -3.132], [-2.088, 1.476, -3.132], [-4.176, 4.429, -1.044], [-6.264, 3.055, -1.044], [-8.351, 4.429, -1.044], [-2.088, 3.055, -1.044], [-4.176, 5.803, 1.044], [-6.264, 1.476, 1.044], [-8.351, 5.803, 1.044], [-2.088, 1.476, 1.044], [-4.176, 4.429, 3.132], [-6.264, 3.055, 3.132], [-8.351, 4.429, 3.132], [-2.088, 3.055, 3.132], [-4.176, 5.803, 5.22], [-6.264, 1.476, 5.22], [-8.351, 5.803, 5.22], [-2.088, 1.476, 5.22], [-4.179, 4.422, 7.298], [-8.352, 4.422, 7.3], [-2.089, 3.049, 7.308], [-6.266, 3.046, 7.317], [-4.193, 5.801, 9.37], [-8.344, 5.803, 9.374], [-2.092, 1.46, 9.394], [-6.268, 1.483, 9.427], [-4.194, 4.422, 11.452], [-2.087, 3.107, 11.43], [-8.344, 4.433, 11.463], [-6.275, 3.038, 11.55], [-4.108, 5.82, 13.476], [-0.08, 5.798, 13.52], [-2.096, 1.602, 13.582], [-6.265, 1.492, 13.743], [-1.938, 5.527, 15.81], [-4.722, 2.672, 15.9], [-7.52, 2.709, 15.959], [-7.522, 5.549, 15.967], [-4.715, 5.518, 15.979], [-1.947, 2.693, 16.042], [-3.336, 1.138, 18.038], [-3.336, 4.108, 18.049], [-6.116, 1.141, 18.052], [-0.551, 1.151, 18.047], [-0.555, 4.123, 18.047], [-6.12, 4.109, 18.074], [-7.51, 2.626, 20.147], [-4.725, 2.621, 20.145], [-1.942, 2.625, 20.14], [-7.513, 5.58, 20.154], [-4.722, 5.576, 20.154], [-1.942, 5.577, 20.145], [-6.116, 1.148, 22.242], [-3.334, 1.15, 22.242], [-0.551, 1.15, 22.241], [-6.116, 4.097, 22.241], [-3.333, 4.097, 22.241], [-0.55, 4.1, 22.241], [-4.723, 5.571, 24.34], [-1.944, 5.578, 24.329], [-7.502, 5.576, 24.329], [-4.724, 2.622, 24.344], [-1.941, 2.625, 24.335], [-7.506, 2.622, 24.334]]}, "structure_relaxed_in_r2scan": {"lattice_angstrom": [[0.0, 5.905, 0.0], [-8.351, 0.0, 0.0], [1.544, -0.071, 42.377]], "species": ["Ag", "Ag", "Ag", "Ag", "Ag", "Ag", "Ag", "Ag", "Ag", "Ag", "Ag", "Ag", "Sb", "Ga", "Sb", "Ga", "As", "As", "Ga", "Ga", "Ga", "Ga", "Sb", "Sb", "As", "Ga", "As", "Ga", "Ga", "Sb", "Ga", "Sb", "As", "Ga", "As", "Ga", "Ga", "Sb", "Ga", "Sb", "As", "Ga", "As", "Ga", "Ga", "Sb", "Ga", "Sb", "As", "As", "Ga", "Ga", "Ga", "Ga", "Sb", "Sb", "As", "Ga", "As", "Ga", "Ga", "Ga", "Sb", "Sb", "Ag", "Ag", "Ag", "Ag", "Ag", "Ag", "Ag", "Ag", "Ag", "Ag", "Ag", "Ag", "Ag", "Ag", "Ag", "Ag", "Ag", "Ag", "Ag", "Ag", "Ag", "Ag", "Ag", "Ag", "Ag", "Ag", "Ag", "Ag", "Ag", "Ag"], "cartesian_positions_angstrom": [[-2.069, 4.179, -15.983], [-2.071, 1.206, -15.934], [-4.852, 1.216, -15.945], [-7.633, 4.17, -15.958], [-7.637, 1.207, -15.943], [-4.858, 4.179, -15.954], [-3.475, 5.584, -13.904], [-0.66, 5.568, -13.903], [-6.24, 2.74, -13.947], [-3.464, 2.751, -13.855], [-0.67, 2.744, -13.86], [-6.243, 5.554, -13.733], [-2.06, 1.564, -11.66], [-4.207, 5.87, -11.418], [-6.247, 1.614, -11.492], [-8.274, 5.846, -11.428], [-4.141, 4.459, -9.382], [-0.002, 4.461, -9.376], [-2.07, 3.062, -9.45], [-6.248, 3.14, -9.345], [-0.004, 5.82, -7.29], [-4.155, 5.818, -7.293], [-2.08, 1.499, -7.337], [-6.254, 1.48, -7.318], [-4.176, 4.429, -5.22], [-6.264, 3.055, -5.22], [-8.351, 4.429, -5.22], [-2.088, 3.055, -5.22], [-4.176, 5.803, -3.132], [-6.264, 1.476, -3.132], [-8.351, 5.803, -3.132], [-2.088, 1.476, -3.132], [-4.176, 4.429, -1.044], [-6.264, 3.055, -1.044], [-8.351, 4.429, -1.044], [-2.088, 3.055, -1.044], [-4.176, 5.803, 1.044], [-6.264, 1.476, 1.044], [-8.351, 5.803, 1.044], [-2.088, 1.476, 1.044], [-4.176, 4.429, 3.132], [-6.264, 3.055, 3.132], [-8.351, 4.429, 3.132], [-2.088, 3.055, 3.132], [-4.176, 5.803, 5.22], [-6.264, 1.476, 5.22], [-8.351, 5.803, 5.22], [-2.088, 1.476, 5.22], [-4.179, 4.424, 7.3], [-8.354, 4.425, 7.3], [-2.091, 3.048, 7.313], [-6.267, 3.049, 7.319], [-4.192, 5.807, 9.378], [-8.347, 5.809, 9.375], [-2.094, 1.471, 9.41], [-6.268, 1.486, 9.43], [-4.199, 4.439, 11.463], [-2.089, 3.123, 11.444], [-8.343, 4.455, 11.468], [-6.28, 3.054, 11.537], [-4.136, 5.851, 13.495], [-0.058, 5.824, 13.537], [-2.093, 1.587, 13.588], [-6.269, 1.542, 13.735], [-1.941, 5.508, 15.829], [-4.724, 2.653, 15.931], [-7.516, 2.688, 15.985], [-7.527, 5.513, 15.979], [-4.712, 5.487, 16.005], [-1.951, 2.692, 16.046], [-3.334, 1.139, 18.035], [-3.33, 4.103, 18.057], [-6.114, 1.129, 18.029], [-0.55, 1.149, 18.041], [-0.554, 4.119, 18.053], [-6.118, 4.104, 18.077], [-7.501, 2.62, 20.137], [-4.724, 2.616, 20.129], [-1.939, 2.623, 20.141], [-7.503, 5.582, 20.158], [-4.72, 5.574, 20.167], [-1.94, 5.581, 20.141], [-6.107, 1.153, 22.234], [-3.325, 1.149, 22.238], [-0.543, 1.155, 22.242], [-6.11, 4.091, 22.244], [-3.325, 4.091, 22.239], [-0.54, 4.095, 22.23], [-4.711, 5.576, 24.335], [-1.93, 5.578, 24.31], [-7.497, 5.578, 24.315], [-4.71, 2.618, 24.334], [-1.924, 2.623, 24.343], [-7.5, 2.617, 24.339]]}}], "notes_on_the_results": {"notes": ["at electron barriers under 0.19 eV the Fermi level is inside r²SCAN's own conduction band, whose electrons may hold the barrier up", "the search could add or remove atoms at the chemical potentials given, as if from a reservoir, and the interface energy includes what that gained; had the two crystals been their only source, with pure elements left over or the alloy's proportions shifted, the same cells would give 0.69 J/m², or less if those elements reacted in turn"]}, "run_times": ["structure search with the learned potential PET-MAD, 5 runs (82 to 188 atoms): 386 to 737 s each on 16 vCPUs (AMD EPYC).", "r²SCAN relaxation in our DFT code, 3 runs (82 to 126 atoms): 75 to 168 s each on 16 vCPUs (AMD EPYC, Intel Xeon).", "r²SCAN single point in our DFT code (82 atoms): 354 s on 16 vCPUs (AMD EPYC).", "r²SCAN single point in our DFT code, 2 runs (94 to 126 atoms): 139 to 282 s each on 16 vCPUs (AMD EPYC).", "r²SCAN relaxation in our DFT code (188 atoms): 170 s on 60 vCPUs (AMD EPYC).", "r²SCAN single point in our DFT code (188 atoms): 152 s on 60 vCPUs (AMD EPYC)."]}